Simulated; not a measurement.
{"formula": "Al2Si2O7", "space_group": "C2/c", "property": "point defect", "of": {"defect": "Al vacancy"}, "method": {"name": "r²SCAN supercell at one k-point, searched from several starting structures in PBEsol, corrected for its size, and set against HSE06's band edges", "program": "VASP 6.6.1, with our DFT code for the band edges and the permittivity, and pydefect 0.10.1 for the correction", "known_error": "This sort of defect wasn't checked systematically, but donors' levels deeper than 0.1 eV were 0.4 eV from measured ones on average, and anion vacancies' 0.6 eV, and localised holes were up to 0.8 eV too deep; formation energies were 0.5 eV off for Schottky and Frenkel pairs, nearly all in halides, and a like calculation of neutral oxygen vacancies was 0.8 eV off."}, "notes": ["Charges from +3 to −3 were calculated, in a supercell of 88 atoms whose images lie 9.5 Å apart. There, at one mean-value k-point, away from Γ, VASP relaxed 68 defect structures with PBEsol, and then, with r²SCAN, the best at each charge that the defect held. A relaxation stops, often at its first step in the second functional, once it is predicted to gain under 4 meV more in the first or 8 meV in the second, and that gain is counted. One that runs out of steps may have up to 50 meV left. The size correction (after Kumagai and Oba) uses a static permittivity of 5.7 to 7.1 by axis.", "The remaining notes are on the crystal's structure and ground state.", "The gap in r²SCAN is typically 20 to 30% too narrow, by our tests."], "caution": "Some of these results are doubtful; see the notes after them.", "structure": {"cell": {"a": 6.91, "b": 7.656, "c": 9.4, "beta": 111.5}, "sites": [["Al", "8f", 0.1753, 0.0743, 0.4782], ["Si", "8f", 0.2386, 0.2533, 0.7953], ["O", "4e", 0, 0.6817, 0.25], ["O", "8f", 0.1078, 0.0901, 0.1055], ["O", "8f", 0.2144, 0.4209, 0.106], ["O", "8f", 0.2192, 0.2685, 0.366]], "relaxed_in": "r²SCAN", "starting_structure": "a calculated one from the Materials Project"}, "values": {"host_band_gap_eV": 7.19, "stable_charges": null, "transition_levels": [{"charges": "-1/-2", "above_valence_band_eV": null, "below_conduction_band_eV": null}, {"charges": "-2/-3", "above_valence_band_eV": 3.56, "below_conduction_band_eV": 3.63, "kind": "hole localised at the defect"}], "formation_energy_with_fermi_level_at_valence_band_top_eV": {"+2": null, "+1": 5.13, "0": 6.75, "-1": null, "-2": 10.8, "-3": 14.36}, "formation_energy_with_fermi_level_in_mid_gap_eV": null, "growth_for_these_energies": {"favours_the_defect": "most", "chemical_potentials_from_elements_at_0_K_eV": {"Al": -6.64}, "in_equilibrium_with": ["the phases into which the crystal would decompose, in its place", "O₂ gas at 1000 K and 1 bar", "solid SiO₂ from the Materials Project", "solid Al₂SiO₅ from the Materials Project"]}, "opposite_growth": {"chemical_potentials_from_elements_at_0_K_eV": {"Al": -1.5}, "in_equilibrium_with": ["the phases into which the crystal would decompose, in its place", "elemental Si", "solid SiO₂ from the Materials Project", "solid Al₂SiO₅ from the Materials Project"], "adds_to_formation_energy_eV": 5.15}, "unpaired_electrons": {"-2": 1, "-3": 0}, "capture_of_a_carrier": {"charge_before": -2, "captures": "electron", "zero_phonon_line_eV": 3.63, "relaxation_energy_eV": 1.57, "mean_phonon_energy_meV": 86, "huang_rhys_factor": 18.2, "classical_barrier_to_nonradiative_capture_eV": 0.68, "emission_peak_if_radiative_eV": 2.06, "emission_width_at_300_K_eV": 0.9}}, "ground_state": {"method": "r²SCAN", "program": "our DFT code", "energy_above_hull_meV_per_atom": 8, "magnetic_order": "none"}, "notes_on_the_results": {"notes": ["Aligned by the mean electrostatic potential, HSE06's valence-band top lies 0.89 eV below r²SCAN's, and its conduction-band bottom 0.22 eV above r²SCAN's, whose gap is 6.07 eV with the supercell's settings. Unless it is said below, a deep level stays put while those edges move, so its depth changes by that edge's shift.", "The level (−1/−2) isn't given: a further hole may well be held like the one before it, but this method can't show how deeply. At the level (−2/−3) the hole is localised on a single O (one with 1 Al and 1 Si neighbours). Its energy is taken from the orbital that it empties, in the distorted cell with that orbital filled, since r²SCAN would spread it out, and moves with the valence-band top from r²SCAN to HSE06.", "At a charge of −3, its 5 nearest O (at first 1.74 to 1.91 Å away) move by 0.1 to 0.6 Å outwards. At a charge of 0, with one unpaired electron and 73% of the atoms' spin on one O, one O atom nearby moves 2.4 Å, into the empty site, and then has 1 O at 1.39 Å. At a charge of +1, one O atom nearby moves 2.0 Å, into the empty site, and then has 2 O at 1.47 Å. At a charge of +2, with one unpaired electron and 81% of the atoms' spin on two O, one O atom nearby moves 2.0 Å, into the empty site, and then has 1 O at 1.20 Å. At a charge of −2 the defect has the localised hole. 79% of its orbital is on one O, with 9% on another O nearby. The first O's bond to Si, of 1.57 Å, lengthens by 0.10 Å, and its bond to Al, of 1.76 Å, lengthens by 0.18 Å.", "These energies put the crystal 8 meV per atom above its competing phases of other formulas, which is within the functional's error, so it is taken as level with them, which narrows the chemical potentials' range or fixes them.", "At a charge of −2 the defect can capture an electron from the conduction-band bottom, which frees 3.63 eV. The atoms then move, by 1.8 amu^½ Å in mass-weighted distance, and give 1.57 eV to phonons, so the emission peaks at 2.06 eV. Of that relaxation, 0.44 eV is the correction for the cell's size, mostly for the ions' polarisation beyond it. The motion and its forces are only those within the cell. By the forces that set off that motion, the phonons' mean energy is 86 meV, and so the Huang–Rhys factor is 18. That makes the band 0.87 eV wide at half its height in the cold, and 0.90 eV at 300 K. The two states' parabolas cross 0.68 eV up, which is the classical barrier to capture without light. Any error in HSE06's gap passes into these energies. Stiff modes rule the phonons' mean energy, so the Huang–Rhys factor is a lower bound. In our tests in GaN, this method's emission peaks were 0.15 to 0.9 eV too low.", "At a charge of +3 and −1 at least one starting structure didn't settle, or rearranged the whole cell, and is left out. At a charge of −1 or above, the vacancy's holes can bond the anions around it in many ways. So further starting structures brought those anions together, or moved one towards the empty site. The most promising new structures, if any, were also relaxed in r²SCAN, and count where it finds them clearly lower. A still lower one isn't ruled out.", "Where this defect's charge is +2 or +1, an atom has left its site, or a carrier lies some way off, so the defect has no clear centre. The size correction's point charge is then put at whichever of several places, among the defect's parts, makes the correction largest. One point charge describes so extended a defect only roughly, so those energies and their levels are less sure.", "These further numbers aren't settled. A state at a charge of −1 isn't counted, since this method can't put a further, loosely held hole on the same footing as the trapped first one. If it is counted, then by r²SCAN's own states, at +3, +2, +1, 0, −1, −2 and −3, without the trapped one, (0/−1) lies 2.26 eV above the valence-band top, and (−1/−2) lies 2.60 eV above the valence-band top.", "With the Fermi level at the valence-band top, Si on Al's site and a distant vacancy of Si together cost 1.3 eV less, so there this vacancy may turn into such a pair. By this method a hole also traps itself in the perfect crystal, by 0.95 eV, so no more than the rest of its depth binds it to the defect. Whether a charge more positive than −1 is stable isn't known, since that turns on an energy that this method can't give.", "These numbers aren't settled, and are only for information. The charges that came out stable are +2, +1, 0, −2 and −3. With the Fermi level at the valence-band top, the formation energy came out at 10.55 eV or less at a charge of −1. A bound isn't a run's energy, but that of the next charge with a weakly bound carrier added.", "O₂ is taken as no richer than at 1000 K and 1 bar, and all else is at 0 K. With the Fermi level less than 2.40 eV below the conduction-band bottom its energy is below zero, so it would form until it had pushed the Fermi level back.", "The size correction reaches 3.2 eV, so the energy at a charge of −3 is less sure. Only the nearest neighbours are listed, so longer bonds may be left out. HSE06 often makes so wide a gap too narrow, by a few tenths of an eV or, in the widest, by over 2 eV, so levels may lie further from one edge or both than is given, and one just inside the true gap may be missed. The edges' error also passes into the formation energies of charged states, and of those with a shallow or localised carrier.", "At one or more charges, the potentials at the distant atoms, on which the correction for the supercell's size is aligned, disagree among themselves. So that correction is unusually uncertain there, and the values that it's likeliest to spoil aren't given."]}, "run_times": {"this_property": ["Our DFT code, r²SCAN single point (22 atoms, 45 k-points): 8 s on 4 vCPUs (AMD EPYC).", "Our DFT code, HSE06 single point (22 atoms, 30 k-points): 32 s on 16 vCPUs (AMD EPYC).", "Our DFT code, r²SCAN single point with band energies (22 atoms, 108 k-points, bands at 4 k-points): 6 s on 16 vCPUs (AMD EPYC).", "Our DFT code, r²SCAN DFPT Γ-point phonons, permittivity and Born charges with their ground state (22 atoms, 45 k-points, further k-points of its own for the field's response): 4 s on one H100 GPU.", "pydefect, finite-size charge corrections, 82 runs: 2 to 4 s each on 4 vCPUs, summing to 3.6 min.", "Its runs, timed or not, include those on the perfect crystal, and any on an element, but not those behind its hull of competing phases."]}}